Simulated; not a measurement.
{"formula": "LaTeCl", "space_group": "Pnma", "property": "spin–orbit splittings at the band edges", "method": {"name": "r²SCAN with spin–orbit coupling", "program": "dft", "known_error": "In our tests on 11 semiconductors with no atom heavier than tellurium, r²SCAN's split-off energies were typically 5% under the measured ones (in Carrier and Wei, arXiv:cond-mat/0403409), while its gaps are usually too narrow, and its spin splittings have had only one test against measurement (Sakano et al., arXiv:1205.3005)."}, "notes": ["The bands, and so the gap, were made self-consistent with spin–orbit coupling, with no atom moved.", "The crystal has an inversion, which with time reversal keeps every level twofold, so no band's spins are split.", "The remaining notes are on the crystal's structure and ground state.", "The gap in r²SCAN+rVV10 is typically 20 to 30% too narrow, by our tests.", "With spin–orbit coupling a gap in r²SCAN+rVV10 is usually too narrow, so it needn't be nearer the real one than the gap without."], "caution": "Some of these results are doubtful; see the notes after them.", "structure": {"cell": {"a": 7.963, "b": 4.523, "c": 9.409}, "sites": [["La", "4c", 0.2379, 0.25, 0.1311], ["Te", "4c", 0.4621, 0.25, 0.8311], ["Cl", "4c", 0.3649, 0.25, 0.4404]], "relaxed_in": "r²SCAN+rVV10", "starting_structure": "a calculated one from the Materials Project"}, "values": {"r²SCAN_gap_without_the_coupling_eV": 1.21, "r²SCAN_gap_with_the_coupling_eV": 1.04, "valence_top_at": "Γ", "conduction_bottom_at": "Γ", "valence_spin_splitting_meV": 0, "valence_spin_splitting_coefficient_α_eV_Å": 0, "conduction_spin_splitting_meV": 0, "conduction_spin_splitting_coefficient_α_eV_Å": 0}, "ground_state": {"method": "r²SCAN+rVV10", "program": "dft", "energy_above_hull_meV_per_atom": 0, "magnetic_order": "none"}, "notes_on_the_results": {"notes": ["Without the coupling, the valence edge at Γ has three levels within 292 meV. With it, the second pair of levels there lies 175 meV lower than the first, and the third 697 meV lower. The closest fit to one threefold level has a split-off energy of 574 meV. That doesn't count as a value, since without the coupling another level lies only 286 meV beyond them, and may be among those pairs.", "Without the coupling, the conduction edge isn't a threefold level that lies clear of the other bands, so it gets no split-off energy."]}, "run_times": {"this_property": ["r²SCAN single point, 2 runs (12 atoms): 9 s (45 k-points) and 16 s (108 k-points) on 4 vCPUs (AMD EPYC).", "r²SCAN single point with band energies (12 atoms, 45 k-points, bands at 67 k-points): 13 s on 16 vCPUs (AMD EPYC).", "r²SCAN single point with band energies (12 atoms, 45 k-points, bands at 4 k-points): 12 s on 4 vCPUs (AMD EPYC).", "r²SCAN+SOC single point with band energies (12 atoms, 45 k-points, with a search for the band edges over many further k-points): 22 s on 16 vCPUs (AMD EPYC).", "Together these used 12 vCPU-minutes."]}}